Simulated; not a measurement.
{"formula": "BaLaAgSe2S", "space_group": "Cmcm", "property": "point defect", "of": {"defect": "N on S's site"}, "method": {"name": "HSE06 supercell at one k-point, with the atoms held where r²SCAN+rVV10 left them after a search in PBEsol, and corrected for its size", "program": "VASP 6.6.1, with our DFT code for the band gap and the permittivities, and pydefect 0.10.1 for the correction"}, "notes": ["Charges from +3 to −1 were calculated, in a supercell of 48 atoms whose images lie 9.6 Å apart. There, at one mean-value k-point, away from Γ, VASP relaxed 21 defect structures with PBEsol, and then, with r²SCAN+rVV10, the best at each charge that the defect held. A relaxation stops, often at its first step in the second functional, once it is predicted to gain under 4 meV more in the first or 8 meV in the second, and that gain is counted. One that runs out of steps may have up to 50 meV left. The size correction (after Kumagai and Oba) uses a static permittivity of 12.4 to 15.5 by axis.", "Only the nearest neighbours are listed, so longer bonds may be left out.", "The remaining notes are on the crystal's structure and ground state.", "r²SCAN+rVV10 puts Cu's and Ag's filled d levels too high, so such a compound's gap is typically 0.6 to 1.1 eV too narrow, and can close."], "caution": "Some of these results are doubtful; see the notes after them.", "values": {"host_band_gap_eV": 2.31, "stable_charges": [0, -1], "transition_levels": [{"charges": "0/-1", "above_valence_band_eV": 0.46, "below_conduction_band_eV": 1.85}]}, "structure": {"cell": {"a": 4.343, "b": 14.02, "c": 10.804}, "sites": [["Ag", "4c", 0, 0.4732, 0.25], ["Ba", "4c", 0, 0.7399, 0.25], ["La", "4a", 0, 0, 0], ["Se", "8f", 0, 0.3567, 0.0588], ["S", "4c", 0, 0.0755, 0.25]], "relaxed_in": "r²SCAN+rVV10", "starting_structure": "a calculated one from the Open Quantum Materials Database"}, "ground_state": {"method": "r²SCAN+rVV10", "program": "our DFT code", "energy_above_hull_meV_per_atom": 0, "magnetic_order": "none"}, "notes_on_the_results": {"notes": ["VASP then ran HSE06 on five of the defect's structures and on the perfect cell, with the atoms held. Those are the states that were stable in r²SCAN or might become so, and the hybrid hasn't tested any other charge. The valence-band top is the perfect cell's highest level, moved by r²SCAN's step from its k-point to the true top, and the gap of 2.3 eV is HSE06's by our DFT code.", "As the Fermi level rises through the gap, the defect's charge goes from 0 to −1. (0/−1) lies 0.46 eV above the valence-band top and 1.85 eV below the conduction-band bottom. No positive state was found to be stable in the gap (though the crossing (+2/0) lies only 0.20 eV inside the valence band).", "Counting from the valence-band top, the study from r²SCAN+rVV10's energies, in the same gap, has (0/−1) at 0.45 eV.", "At a charge of −1, it has 2 La at 2.42 Å, 2 Ag at 2.45 Å and 2 Ba at 3.08 to 3.12 Å, where S had 2 Ag at 2.60 Å, 2 La at 2.90 Å and 2 Ba at 3.17 Å. At a charge of 0, with one unpaired electron and 66% of the atoms' spin on one N, it has 2 Ag at 2.24 Å and 2 La at 2.53 Å, where S had 2 Ag at 2.60 Å, 2 La at 2.90 Å and 2 Ba at 3.17 Å (of which 2 Ba are now 3.51 Å away), and lies 0.4 Å off the site.", "Much of the conduction-band bottom lies on La, whose 4f levels r²SCAN+rVV10 misplaces, so the defect's levels are less sure than usual."], "on_the_method": {"known_error": "Only two deep acceptors' levels were checked, which were 0.06 and 0.13 eV deeper than measured."}}, "run_times": {"this_property": ["Our DFT code, r²SCAN single point, 2 runs (12 atoms): 12 s (48 k-points) and 18 s (144 k-points) on 4 vCPUs (AMD EPYC).", "Our DFT code, r²SCAN single point with band energies (12 atoms, 48 k-points, bands at 52 k-points): 10 s on 16 vCPUs (AMD EPYC).", "Our DFT code, r²SCAN single point with band energies, 2 runs (12 atoms, 48 k-points): 13 s (bands at 16 k-points) and 14 s (bands at 8 k-points) on 4 vCPUs (AMD EPYC).", "Our DFT code, HSE06 single point with band energies (12 atoms, 48 k-points, bands at 2 k-points): 4.6 min on 16 vCPUs (Intel Xeon).", "Our DFT code, r²SCAN single point with band energies (12 atoms, 81 k-points, bands at 4 k-points): 21 s on 4 vCPUs (Intel Xeon).", "Our DFT code, r²SCAN DFPT Γ-point phonons, permittivity and Born charges with their ground state (12 atoms, 48 k-points, further k-points of its own for the field's response): 55 s on 16 vCPUs (AMD EPYC).", "pydefect, finite-size charge corrections, 31 runs: 1 to 3 s each on 4 vCPUs, summing to 74 s.", "Its runs, timed or not, include those on the perfect crystal, and the semilocal search for the defect's structures."]}}